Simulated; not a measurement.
{"formula": "La2Mg2Co", "space_group": "P4/mmm", "property": "plasma frequency and Fermi velocity", "method": {"name": "r²SCAN", "program": "The DFT code and BoltzTraP2 26.3.1", "known_error": "In our tests on 28 metals, its plasma frequencies missed the measured ones by 13% in the median and were mostly too high, most of all in the magnets Fe and FeSn, at 1.7 and 2.6 times the measured."}, "notes": ["BoltzTraP2 interpolated the bands from 150 irreducible k-points. The sums over the Fermi surface are at 300 K, without spin–orbit coupling. The plasma frequency is Drude's, unscreened. All electrons are taken to have one mean free path λ, which isn't calculated. Correlations that make electrons heavier are left out.", "These are the figures of the magnetic order that is given, and can change much with that order.", "The remaining notes are on the crystal's structure and ground state.", "r²SCAN puts the magnetic metals Cr, Fe and Co too low in energy beside many of their compounds, so one that has been made can seem unstable, most of all where that element is among its competing phases."], "caution": "The crystal's structure or ground state is in some doubt; see the notes after the results.", "structure": {"cell": {"a": 5.191, "c": 5.22}, "sites": [["La", "2e", 0, 0.5, 0.5], ["Mg", "1a", 0, 0, 0], ["Mg", "1c", 0.5, 0.5, 0], ["Co", "1b", 0, 0, 0.5]], "relaxed_in": "r²SCAN", "starting_structure": "a calculated one from the Alexandria database"}, "values": {"plasma_frequency_eV": 3.5, "rms_fermi_velocity_1e5_m_per_s": 4.11, "resistivity_times_mean_free_path_1e-16_ohm_m2": 18.1, "lowest_plasma_frequency_eV": 3.05, "highest_plasma_frequency_eV": 3.71, "resistivity_times_mean_free_path_along_best_axis_1e-16_ohm_m2": 16.8, "resistivity_times_mean_free_path_along_worst_axis_1e-16_ohm_m2": 21.5, "spin_polarisation_of_current_percent": 0}, "ground_state": {"method": "r²SCAN", "program": "dft", "energy_above_hull_meV_per_atom": 89, "magnetic_order": "ferromagnetic", "kind_of_order_is_decided_in_this_method": false}, "notes_on_the_results": {"notes": ["The plasma frequency is 3.71 eV in the ab plane and 3.05 along c, with a root mean square of 3.50.", "The resistivity times λ is 16.8 × 10⁻¹⁶ Ω m² in the ab plane and 21.5 along c, with a harmonic mean of 18.1.", "The mean plasma frequency is 2.47 eV for the majority spin and 2.48 eV for the minority spin, which add in squares. In these sums the two spins have 0.50 and 0.29 states per eV and atom, with root-mean-square velocities of 3.64 and 4.81 × 10⁵ m/s. With one relaxation time, the current's spin polarisation is 0%.", "The remaining notes are on the crystal's structure and ground state.", "The magnetic order is undecided, since the lowest states are too close to rank with confidence. DFT often gives a metal weak moments that the real one lacks, so this one's may not be real."]}, "run_times": {"this_property": ["r²SCAN single point with band energies (5 atoms, 600 k-points, bands at 63 k-points, spin-polarised): 39 s on 4 vCPUs (AMD EPYC).", "r²SCAN single point with band energies, 2 runs (5 atoms, 600 k-points, spin-polarised): 16 s (bands at 150 k-points) and 22 s (bands at 320 k-points) on 16 vCPUs (AMD EPYC).", "BoltzTraP2, band interpolation and Boltzmann transport, 2 runs (5 atoms, 12 bands): 5 s (63 irreducible k-points) and 5 s (150 irreducible k-points) on 4 vCPUs (Intel Xeon).", "Together these used 13 vCPU-minutes."]}}